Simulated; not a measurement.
{"formula": "C14H13N2O6V", "space_group": "P-1", "property": "band gap", "method": {"name": "HSE06, without phonons or spin–orbit coupling, but for the values that name the coupling", "program": "dft", "known_error": ""}, "notes": ["HSE06's band edges were sought on its k-mesh, at points where the ground state's bands lie at or near their edges, and where its own levels pointed to a narrower gap. So a place that symmetry doesn't fix is usually taken from those bands, and is only rough.", "Coordinates of k are in the reciprocal axes of the conventional cell."], "structure": {"cell": {"a": 7.452, "b": 9.774, "c": 9.606, "alpha": 94.67, "beta": 99.75, "gamma": 96.89}, "sites": [["N", "2i", 0.0292, 0.1936, 0.3555], ["N", "2i", 0.0603, 0.0595, 0.3284], ["H", "2i", 0.1269, 0.3872, 0.0432], ["H", "2i", 0.1284, 0.3522, 0.569], ["H", "2i", 0.1998, 0.387, 0.23], ["H", "2i", 0.2425, 0.0853, 0.5164], ["H", "2i", 0.3416, 0.6384, 0.9466], ["H", "2i", 0.3558, 0.3734, 0.8278], ["H", "2i", 0.3612, 0.4462, 0.1236], ["H", "2i", 0.3638, 0.1525, 0.2206], ["H", "2i", 0.3867, -0.0143, 0.1412], ["H", "2i", 0.4128, 0.9159, 0.6139], ["H", "2i", 0.4178, 0.5264, 0.3748], ["H", "2i", 0.4477, 0.1361, 0.0575], ["H", "2i", 0.5299, 0.6882, 0.5902], ["V", "2i", 0.1001, 0.0525, 0.8563], ["C", "2i", 0.0953, 0.7786, 0.7484], ["C", "2i", 0.1579, 0.6454, 0.7462], ["C", "2i", 0.1678, 0.4359, 0.6535], ["C", "2i", 0.1814, 0.0149, 0.4219], ["C", "2i", 0.1786, 0.7905, 0.2833], ["C", "2i", 0.2179, 0.4413, 0.1373], ["C", "2i", 0.2407, 0.8819, 0.4078], ["C", "2i", 0.2399, 0.6594, 0.2726], ["C", "2i", 0.2747, 0.5881, 0.8437], ["C", "2i", 0.2807, 0.452, 0.7831], ["C", "2i", 0.3519, 0.0886, 0.1198], ["C", "2i", 0.3676, 0.8438, 0.519], ["C", "2i", 0.3665, 0.625, 0.3834], ["C", "2i", 0.4305, 0.7175, 0.5057], ["O", "2i", 0.0656, 0.8257, 0.1748], ["O", "2i", 0.0915, 0.5527, 0.6304], ["O", "2i", 0.1655, 0.8678, 0.8579], ["O", "2i", 0.1681, 0.0772, 0.0467], ["O", "2i", 0.1662, 0.5769, 0.1518], ["O", "2i", 0.2693, 0.1205, 0.7936]], "relaxed_in": "r²SCAN+rVV10", "starting_structure": "a measured one from the Crystallography Open Database"}, "values": {"band_gap_eV": 2.13, "gap_type": "indirect, but nearly direct", "valence_top_at": "near k = (−0.33, 0.09, 0.13)", "conduction_bottom_at": "zone-boundary point k = (0, 0, 0.5)", "least_direct_gap_eV": 2.14, "least_direct_gap_at": "near k = (−0.3, 0.08, 0.04)", "band_gap_with_spin_orbit_eV": 2.13}, "ground_state": {"method": "r²SCAN+rVV10", "program": "dft", "energy_above_hull_meV_per_atom": 282, "band_gap_eV": 1.32, "magnetic_order": "none"}, "notes_on_the_results": {"notes": ["Spin–orbit coupling doesn't change the gap in r²SCAN on this structure, and so is taken not to change HSE06's.", "The remaining notes are on the crystal's structure and ground state.", "Its volume ends 7% smaller than in the measured structure from which it began. The calculation leaves out thermal and zero-point expansion."]}, "run_times": {"this_property": ["HSE06 single point with band energies (72 atoms, 18 k-points, bands at 9 k-points): 70 s on 32 vCPUs (Intel Xeon).", "r²SCAN single point, 2 runs (72 atoms): 8 s (18 k-points) and 36 s (60 k-points) on 16 vCPUs.", "r²SCAN single point with band energies, 3 runs (72 atoms, 18 k-points): from 13 s (bands at 15 k-points) to 28 s (bands at 96 k-points) on 16 vCPUs (AMD EPYC), summing to 63 s.", "r²SCAN+SOC single point with band energies (72 atoms, 18 k-points, with a search for the band edges over many further k-points): 24 s on 16 vCPUs (AMD EPYC).", "Together these used 72 vCPU-minutes.", "Of these, the runs added for a study of the band edges with spin–orbit coupling (methods run: r²SCAN, r²SCAN+SOC) used 35 vCPU-minutes.", "A calculation may also rest on runs that weren't added for it."]}}